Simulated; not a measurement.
{"formula": "Cs2Hf(BO3)2", "space_group": "R-3m", "property": "relaxed structure and formation energy", "method": {"name": "r²SCAN+rVV10", "program": "dft", "known_error": "On layered crystals in our tests, it missed measured formation enthalpies by 0.08 eV per atom and volumes by 1.9% on average. Its competing phases and elements may have used any of our builds. Put on one zero, their energies agreed within 0.13 meV per atom in nine of ten, but about one magnetic run in fifty ended in another state."}, "notes": ["A learned potential took the relaxation's first steps, and DFT finished it. No distortion of lower symmetry was looked for, except any that an order of spins or orbitals brings, so the crystal may be unstable against one.", "The values with spin–orbit coupling rest on a further run, with no atom moved. All the others leave it out.", "The hull is built from a list of measured and predicted phases of these elements, in the same method. Most of those were relaxed by a learned potential and then loosely by DFT, which in a few left the potential's cell as it was.", "In our tests the cohesive energies of 22 transition metals missed by 0.4 eV per atom on average, and a compound carries its elements' errors in proportion.", "The formation energy is relative to bcc Cs, hcp Hf, α-rhombohedral B and O₂ molecules.", "Our list of phases has no other structure of this formula, so none was compared.", "The gap in r²SCAN+rVV10 is typically 20 to 30% too narrow, by our tests."], "structure": {"cell": {"a": 5.354, "c": 20.263}, "sites": [["Cs", "6c", 0, 0, 0.2119], ["Hf", "3a", 0, 0, 0], ["B", "6c", 0, 0, 0.3905], ["O", "18h", 0.1489, 0.8511, 0.608]], "relaxed_in": "r²SCAN+rVV10", "before_relaxation": {"source": "a calculated one, made by putting other elements into a structure from the Materials Project or the Crystallography Open Database and relaxing it with the learned potential PET-OMat", "space_group": "R-3m", "cell": {"a": 5.361, "c": 22.783}, "sites": [["Cs", "6c", 0, 0, 0.2204], ["Hf", "3a", 0, 0, 0], ["B", "6c", 0, 0, 0.3845], ["O", "18h", 0.1496, 0.8504, 0.6137]]}}, "values": {"formation_energy_eV_per_atom": -2.864, "energy_above_hull_meV_per_atom": 0, "cohesive_energy_eV_per_atom": 6.31, "band_gap_eV": 4.47, "gap_is_direct": true, "least_direct_gap_eV": 4.47, "density_g_per_cm3": 5.57, "volume_Å3_per_atom": 15.24, "magnetic_order": "none", "formation_energy_with_spin_orbit_eV_per_atom": -2.862, "band_gap_with_spin_orbit_eV": 4.46, "least_direct_gap_with_spin_orbit_eV": 4.46, "dimensions_of_bonding": 3, "is_polar": false, "nearest_neighbours_Å": {"B–O": 1.38, "Hf–O": 2.08, "Cs–O": 2.97}, "neighbours": {"Cs": "9 O (6 at 2.97 and 3 at 3.54 Å) [3 more O at 3.90 Å]", "Hf": "6 O at 2.08 Å [HfO₆ octahedron]", "B": "3 O at 1.38 Å", "O": "1 B at 1.38 Å, 1 Hf at 2.08 Å (B–O–Hf 144°) and 3 Cs (2 at 2.97 and 1 at 3.54 Å)"}, "shortest_distances_of_other_pairs_Å": {"Cs–B": 3.35, "Cs–Cs": 3.59, "Cs–Hf": 3.95}, "lowest_mixture_of_other_formulas": [{"formula": "CsBO2", "space_group": "R-3c", "share_of_atoms": 0.727, "formation_energy_eV_per_atom": -2.47, "structure_is_from": "the Materials Project"}, {"formula": "HfO2", "space_group": "P2_1/c", "share_of_atoms": 0.273, "formation_energy_eV_per_atom": -3.864, "structure_is_from": "the Materials Project"}], "energy_above_that_mixture_meV_per_atom": -13}, "notes_on_the_results": {"notes": ["Through its 6 O, Hf shares corners with 6 B. Through its 3 O, B shares corners with 3 Hf. That count leaves out Cs.", "The crystal's strongest bonds, judged by their lengths, formed layers before its relaxation, and now form a three-dimensional network. A bond that joins them, Cs–O, has shortened from 4.18 to 3.54 Å.", "No moments survive from a start with parallel spins.", "The band gap is direct, at Γ."]}, "run_times": {"relaxation_and_ground_state": ["r²SCAN+rVV10 single point, 3 runs (11 atoms): from 6 s (49 k-points) to 10 s (245 k-points) on 4 vCPUs (AMD EPYC), summing to 26 s.", "r²SCAN+rVV10 relaxation (11 atoms, 108 k-points, 7 steps): 10 s on 16 vCPUs (AMD EPYC).", "r²SCAN+rVV10 single point with band energies, 2 runs (11 atoms, 108 k-points): 6 s (bands at 3 k-points) and 11 s (bands at 50 k-points) on 4 vCPUs (AMD EPYC).", "r²SCAN+rVV10+SOC single point with band energies (11 atoms, 49 k-points, bands at 8 k-points): 5 s on 16 vCPUs (AMD EPYC).", "Together these used 6.9 vCPU-minutes."]}}